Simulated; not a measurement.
{"formula": "NiS", "space_group": "P6_3/mmc", "property": "the thermal expansion, the Grüneisen parameter, and the volume and bulk modulus when warm", "method": {"name": "quasi-harmonic phonons, starting from the crystal as relaxed in r²SCAN", "program": "dft", "settings": {"functional": "PBEsol", "axes": false}, "run_in": "PBEsol", "in_general": "Phonons at a few wavevectors are calculated with the crystal pulled and pushed, after relaxing it in the chosen functional. Grüneisen's relation gives the expansion, at the volume of 0 K. Further anharmonicity and magnetic disorder are left out. For 50 simple crystals at 300 K, PBEsol and r²SCAN were typically 5–10% off measurement, and one time in ten a quarter off (Adachi, 2009; Corruccini and Gniewek, 1961; others). The DFT code gives the forces and stresses. Our own scripts take the compliance and the phonons by finite differences, and sum over the modes. Learned potentials, on structures that they relaxed, usually guide the choice of wavevectors and swelling."}, "values": {"mean_linear_thermal_expansion_at_300_K_by_PBEsol_in_10⁻⁶/K": null, "mean_linear_thermal_expansion_from_300_to_1000_K_by_PBEsol_in_10⁻⁶/K": null, "mean_Grüneisen_parameter_at_300_K_by_PBEsol": null, "thermal_pressure_coefficient_at_300_K_by_PBEsol_in_MPa/K": null, "Reuss_bulk_modulus_at_300_K_by_PBEsol_in_GPa": null, "heat_capacity_at_constant_pressure_at_300_K_by_PBEsol_in_J/(K·mol_of_atoms)": null, "volume_at_300_K_with_vibrations_by_PBEsol_in_Å³_per_atom": null, "mean_linear_thermal_expansion_at_300_K_in_the_full_quasi-harmonic_approximation_by_PBEsol_in_10⁻⁶/K": null, "share_of_the_positive_part_of_the_expansion_at_300_K_that_modes_with_a_negative_Grüneisen_parameter_cancel_by_PBEsol_in_%": null}, "structure": {"cell": {"a": 3.466, "c": 5.395}, "sites": [["Ni", "2a", 0, 0, 0], ["S", "2c", "1/3", "2/3", 0.25]], "relaxed_in": "r²SCAN", "starting_structure": "a measured one from the Crystallography Open Database"}, "notes_on_the_results": {"notes": ["Thermal expansion, quasi-harmonic to first order, in the DFT code with PBEsol, after relaxing the crystal again in that method, to 12.74 Å³ per atom (9% less than in r²SCAN). There it has lost its gap and its moments, so it is in another electronic state. The expansion isn't settled, since that state's volume is 9% smaller than the ground state's, so its expansion would be another crystal's.", "Structure in PBEsol: {\"group\": \"P6_3/mmc\", \"cell\": {\"a\": 3.405, \"c\": 5.075}, \"sites\": [[\"Ni\", \"2a\", 0, 0, 0], [\"S\", \"2c\", \"1/3\", \"2/3\", 0.25]]} Neighbours: Ni has 6 S at 2.34 Å and 2 Ni at 2.54 Å [NiS₆ octahedron, angles 87 to 93°]. S has 6 Ni at 2.34 Å."]}, "run_times": {"this_calculation": ["PBEsol single point (4 atoms, 245 k-points, spin-polarised): 4 s on 4 vCPUs (AMD EPYC).", "PBEsol relaxation, 4 runs (4 atoms): from 5 s (968 k-points, 4 steps) to 10 s (4,719 k-points, 5 steps) on 4 vCPUs (AMD EPYC), summing to 32 s.", "PBEsol relaxation, 2 runs (4 atoms, 4,719 k-points, spin-polarised, 2 steps): 10 to 11 s each on 16 vCPUs (Intel Xeon).", "Together these used 8.0 vCPU-minutes."]}}